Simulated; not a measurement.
{"material": "amorphous In₅₀Sn₂₈Al₁₆Zn₆ oxide", "nominal_atomic_percent": {"Al": 6.13, "In": 19.16, "O": 61.69, "Sn": 10.73, "Zn": 2.3}, "how_its_cells_were_made": "The learned potential PET-MAD-S 1.6 cooled 6 melts of about 102 atoms (starting temperature 3400 to 3900 K) at 75 to 86 K/ps, with its pressure corrected to DFT's, to 45% of their starting temperature, and then to 300 K in a few ps. VASP, in r²SCAN+rVV10 without spin, then relaxed each glass's atoms and volume at 0 K. Springs kept the hot anions from pairing. So fast a quench leaves more disorder than a real glass has, and the composition may really crystallise or unmix.", "cell": "Number 2 of 6. One cell's values scatter about the glass's.", "atoms_in_the_cell": {"Al": 7, "In": 19, "O": 63, "Sn": 11, "Zn": 2}, "structure": {"method": "A learned potential's quench, last relaxed in r²SCAN+rVV10 by our DFT code.", "cubic_cell_side_angstrom": 10.935, "positions_angstrom": {"Al": [[10.56, 2.17, 9.07], [1.72, 3.81, 10.53], [7.38, 9.27, 3.53], [10.69, 5.61, 5.48], [1.82, 8.38, 6.49], [1.82, 9.93, 3.55], [4.43, 9.64, 1.95]], "In": [[2.05, 3.48, 7.46], [3.73, 1.27, 10.92], [9.38, 8.67, 8.82], [3.95, 6.74, 7.56], [1.76, 0.83, 5.92], [4.61, 4.69, 0.7], [9.74, 2.52, 4.08], [7.17, 1.06, 9.32], [2.9, 5.36, 5.04], [0.49, 1.12, 1.24], [2.35, 7.07, 2.04], [7.68, 6.24, 6.0], [6.6, 9.01, 7.12], [9.71, 0.61, 6.75], [1.18, 4.05, 2.75], [9.2, 5.94, 2.73], [5.19, 3.21, 6.75], [6.3, 3.91, 3.73], [6.31, 6.23, 9.32]], "O": [[1.36, 4.58, 9.01], [0.73, 10.22, 2.19], [7.71, 2.39, 0.04], [7.09, 0.15, 3.52], [0.8, 2.22, 10.4], [7.16, 5.74, 3.01], [6.82, 4.33, 5.78], [10.14, 8.85, 10.82], [3.46, 3.41, 10.47], [2.88, 10.54, 9.82], [10.88, 1.0, 4.99], [10.29, 4.56, 3.97], [3.0, 8.94, 2.69], [10.68, 7.39, 2.04], [2.5, 10.11, 6.88], [9.44, 5.41, 0.68], [4.34, 6.4, 1.88], [2.39, 2.03, 1.57], [6.54, 5.13, 0.23], [5.32, 2.17, 4.74], [4.45, 0.44, 1.86], [2.72, 0.42, 4.09], [9.39, 6.75, 4.68], [6.7, 1.96, 7.37], [9.25, 1.04, 8.77], [5.02, 3.19, 2.17], [4.77, 9.04, 8.46], [8.52, 7.93, 7.0], [3.16, 7.37, 5.75], [2.26, 7.85, 8.23], [4.87, 5.45, 4.41], [7.88, 8.79, 1.77], [5.38, 10.62, 6.4], [7.68, 7.53, 10.08], [1.03, 9.19, 4.92], [5.04, 1.13, 9.29], [7.27, 4.48, 8.68], [0.54, 1.95, 7.56], [1.16, 4.62, 6.01], [7.45, 9.87, 9.03], [7.91, 2.77, 2.94], [0.39, 7.17, 6.27], [4.26, 6.53, 9.71], [5.66, 8.9, 2.91], [1.87, 7.73, 0.16], [6.86, 7.94, 4.77], [1.62, 5.95, 3.53], [10.52, 9.66, 7.23], [1.36, 5.06, 0.82], [3.37, 1.84, 7.05], [9.45, 5.0, 6.67], [2.67, 3.33, 4.08], [8.01, 10.37, 6.1], [6.69, 0.09, 0.41], [4.81, 8.93, 0.35], [9.21, 9.33, 3.83], [10.34, 6.81, 9.15], [9.39, 0.34, 1.42], [3.79, 4.66, 7.03], [9.71, 3.7, 9.24], [8.51, 2.09, 5.68], [6.05, 6.9, 7.31], [10.68, 2.68, 2.26]], "Sn": [[6.85, 9.1, 10.91], [3.75, 1.9, 3.15], [7.63, 1.22, 1.75], [8.22, 4.24, 10.48], [9.88, 9.32, 1.85], [9.99, 8.55, 5.55], [10.92, 6.85, 0.06], [3.3, 8.48, 9.85], [6.78, 0.88, 5.48], [4.01, 10.88, 7.96], [5.6, 6.96, 3.41]], "Zn": [[10.59, 5.2, 8.21], [8.16, 3.54, 7.12]]}}, "density": {"method": "The volume that VASP's r²SCAN+rVV10 gave after the learned potential's quench.", "known_error": "It was 4% from the measured density (root mean square) in 45 oxide glasses and dense films.", "g_per_cm3": 6.11}, "thermal_conductivity": {"method": "Calculated by the harmonic theory of Allen and Feldman, in r²SCAN+rVV10 without spin, by our plane-wave PAW DFT code. That relaxed the cell's atoms again at its volume, to 0.003 eV/Å, and found its force constants by perturbation theory, at 500 eV and Γ. They were interpolated to 4×4×4 wavevectors, with the long-ranged forces of the Born charges. A mode's diffusivity sums its couplings to the others by the heat flux, and we gave that sum's delta function a Gaussian's standard deviation of 1.1 meV, which is four spacings of the lower half of the modes. The modes have Bose–Einstein statistics, and the structure is frozen at every temperature. Anharmonicity, the long free paths of sound waves, any electrons' heat and a film's interfaces are left out.", "known_error": "It usually reads low, and it failed its check on films. For about 55 bulk oxide glasses at room temperature, it gave a median 0.8 of the measured value, and 0.65 to 1.1 for eight in ten. About a quarter of those were measured as diffusivities, which we multiplied by our own heat capacities. For 19 oxide and nitride films the median was 0.8 too, but that range was 0.5 to 1.6, and it predicted the changes between one laboratory's films no better than assuming none. In–Zn and In–Ga–Zn oxides read 0.45 to 0.75, and no oxide of Hf or Zr could be checked. Other temperatures are nearly unchecked, and the cold values can be much lower still, as Si₃N₄'s was at 100 K.", "at_300_k_w_per_m_k": 0.746, "along_x_y_and_z_at_300_k_w_per_m_k": [0.747, 0.751, 0.739], "by_temperature_w_per_m_k": {"100 K": 0.396, "150 K": 0.53, "200 K": 0.627, "250 K": 0.697, "300 K": 0.746, "400 K": 0.806, "500 K": 0.84, "600 K": 0.859}}, "dielectric_response": {"method": "Perturbation theory in r²SCAN+rVV10 by our DFT code, on a shifted 2×2×2 mesh, with the ions' part from the harmonic modes at Γ. One soft mode can dominate that part in a cell.", "known_error": "These weren't themselves checked against measurements. In 356 oxide cells both constants were a median 2% above those of a method in VASP, whose static constant erred by about 25% against measured oxides. That one was 1.6 to 1.8 times too high for five of nine films with much La or Zr, and only 0.4 to 0.6 of the four highest measured constants, those of Nb₂O₅, SrTa₂O₆, LaLuO₃ and a bismuth borate.", "electronic_dielectric_constant": 4.06, "static_dielectric_constant": 12.7, "mean_born_charges_e": {"Al": 2.9, "In": 3.2, "O": -2.06, "Sn": 4.0, "Zn": 2.22}}, "run_times": ["r²SCAN+rVV10 relaxation, perturbation theory with a field and Allen–Feldman sums in our DFT code (102 atoms): 581 s on 16 vCPUs (AMD EPYC)."]}